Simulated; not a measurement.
{"defect": "a dangling bond on As, backed by one As, one Ga and one In", "passivant": "S in place of the As", "place": "1.3 Å into the In₀.₅Ga₀.₅As from interface 2, the lower As-terminated (001) face of In₀.₅Ga₀.₅As under Al₂O₃", "stack": "Al₂O₃ on As-terminated In₀.₅Ga₀.₅As(001)", "series": ["one dangling bond's passivants (at H108, a dangling bond on As, backed by one As, one Ga and one In) in a stack of Al₂O₃ on As-terminated In₀.₅Ga₀.₅As(001), by the passivant", "S in place of the As on the dangling bonds in a stack of Al₂O₃ on As-terminated In₀.₅Ga₀.₅As(001)"], "model": "The clean cell has 247 atoms and is 11.8 × 11.7 Å in the plane. It repeats 20 Å of In₀.₅Ga₀.₅As and 12 Å of amorphous Al₂O₃, with no vacuum. The cell is a periodic stack of 20 Å of In₀.₅Ga₀.₅As(001), at its own r²SCAN lattice in the plane, and 12 Å of amorphous Al₂O₃, of about 3.2 g/cm³. The alloy is ordered, with In and Ga in alternate planes that are normal to the interface. The channel's two faces have 13 As–Al and 4 As–H bonds, and 4 As–As between their own atoms. The film has just enough oxygen to close every shell. The learned potentials NEP89 and PET-MAD melted the film and cooled it over about 110 ps, with restraints that kept the faces' chosen bonds, the layers and a small dipole, and kept it from crystallising. It was chosen from several such quenches for a clean gap and a weak field in the channel, in r²SCAN. r²SCAN made and undid 12 defects in it, to let it settle, and relaxed its atoms and its period. A real interface has many local structures, and this is only one model. Its faces' As was allowed to bond to the film's metal but not to O, which sets a large dipole. Seven As atoms there are threefold. In HSE06 the film's bands, and probably its defects' levels with them, lie 1.7 eV lower against the channel than on a cation-terminated (001) face, and the barrier for electrons is 1.1 eV in place of 2.8. Measured barriers are nearer the latter.", "method": "Plane-wave PAW DFT in our DFT code, with waves that fade out about a cutoff of 510 eV and end at 561, the one k-point (¼, ¼, ¼) and 0.01 eV of Gaussian smearing. The meta-GGA r²SCAN and the screened hybrid HSE06 each relaxed all the atoms, at a fixed lattice. The learned potential PET-MAD, which knows no charge, relaxed 11 starts of the bare defect and 16 with the passivant, and proposed their forms. Rough neutral single points, and then the relaxed states' orbitals, suggested which charges could be stable with the Fermi level between about -1.6 and 1.9 eV on HSE06's scale below. No charge past ±4 was tried, nor past ±2 in a cell that differs from the clean one only by an O atom or an added H. r²SCAN relaxed the likeliest forms, and any that were built by rule, with the charge +1, 0 or −1 when bare and 0, −1 or −2 with the passivant. HSE06 relaxed the lowest of them, and further starts. Each charge's lowest state was then solved again with a free spin and a search for lower electronic states. A charge counts only if it stays at the defect, and its periodic images are removed by this study's own solution of Komsa and Pasquarello's model for layered dielectrics. The single points are only of the charges that HSE06 holds. So small a cell can't show a shallow level. A layer's band edges are calculated apart, in the same functional on a k-mesh, and lined up by the potential at its inner atoms. They are the bulk material's, and lack a thin layer's confinement, though a monolayer's are those of the lone sheet. A crystal's have r²SCAN's shift from spin–orbit coupling, which nothing else has, and a glass's lie in the tails of its bands. No energy has vibrations or temperature.", "known_errors": "Against 10 measured activation energies of H₂'s reaction with dangling bonds and of the H's loss, with zero-point terms, HSE06 was 0.35 eV off on average (16% of their size). That missed our marks, but beat predicting no change between like cases. The others' mean misses were: HISS 0.36 eV (17%), r²SCAN 0.39 eV (18%). At the Si and Ge of a channel, its barriers counted from H₂ in the gas were on average 0.33 eV too low (21%), and its energies to free an H atom 0.48 eV too high (18%). Some of the measured barriers count from H₂ dissolved in the oxide, which could move that first error by 0.1 eV (6%) either way. Those are all in Si, SiGe, SiC or SiO₂, and no other material's, passivant's or step's energy was checked. r²SCAN's anharmonic X–H stretches were on average 2.6% from 12 measured ones, some of them on free surfaces. That failed our check, as it did no better between like cases than predicting no change. Against 10 measured levels of dangling bonds at Si and SiC under SiO₂, HSE06 was 0.58 eV off on average (28% of the gap). That failed our check, as it did no better between like cases than predicting no change. On Si its +1/0 levels were on average 0.31 eV too low (28%), and its 0/−1 levels 0.13 eV too high (12%). On SiC those of a C adatom over a second-layer C, which may not be the measured centre, were 2.01 eV too high (62%). Against 46 measured levels of main-group defects in bulk crystals, placed in the middle of such stacks' channels, HSE06 gave a value for 43, and was 0.13 eV off on average (7% of the gap). That missed our marks, but beat predicting no change between like cases. Against 24 measured levels of transition metals placed likewise, HSE06 was 0.18 eV off on average (13% of the gap). That passed our check. Against 9 measured levels in insulators, which are less surely assigned, HSE06 gave a value for 7, and was 0.54 eV off on average (8% of the insulator's calculated gap), mostly too low. That missed our marks, but beat predicting no change between like cases. Against 36 measured valence offsets at insulators, HSE06 was 0.73 eV off on average (36% of their size), mostly too low. That missed our marks, but beat predicting no change between like cases. HSE06's isotropic hyperfine couplings were a median of 22% from 9 measured ones. That missed our marks, but beat predicting no change between like cases. This stack's HSE06 barrier for holes from In₀.₅Ga₀.₅As into amorphous Al₂O₃, as a mean over its interfaces, is 1.17 eV (44%) over one laboratory's measurement. This stack's HSE06 barrier for electrons from the valence edge of In₀.₅Ga₀.₅As into amorphous Al₂O₃, as a mean over its interfaces, is 1.76 eV (52%) under the median of 2 laboratories' measurements. A 4×4 k-mesh moved r²SCAN's formation energies of seven defects by up to 0.03 eV (about 1%) in a stack on Si that is 12 Å wide, and a Si vacancy's by 0.18 eV (about 5%) in one of 11 Å. The search for forms had one round unless the method says two, and it can miss a lower one, above all in a glass. After one round, a harder search put some charge over 0.1 eV lower in r²SCAN in 18 of 70 random defects, by 0.55 eV on average (19% of those formation energies) and up to 1.3. After two, a third round did so in 8 of 50 others, by 0.47 eV on average (23% of those formation energies) and up to 1.0. A state with fewer than two unpaired electrons had our DFT code's light search for lower electronic states, and its standard one lowered none of 180 such states. In 139 defects, VASP's r²SCAN levels on the same structures differed by 0.02 eV on average (0.8% of the first layer's HSE06 gap). In 73 cases drawn at random, a wider search from another seed found a passivated form over 0.1 eV lower in r²SCAN for 21, by up to 3.44 eV (74% of its binding energy). In 69 cases, VASP's r²SCAN binding energy on the same structures differed by 0.03 eV on average (0.5%).", "notes": ["Where a charge has rebonded, that goes into its binding and reaction energies too.", "At a level outside the gap of In₀.₅Ga₀.₅As, one of the two charges would in time give its carrier to those bands. It stays at the defect here, since this thin cell's gap is wider or its own atoms hold it.", "Bare: In HSE06's charge +1 every held start rebonded, so that the defect left the site at which it was made, or spread into the glass. A level to a charge that stayed includes that rearrangement, which needn't be undone when the carrier returns."], "conventions": "Edges, levels and orbitals count from each functional's own valence edge of In₀.₅Ga₀.₅As, where that layer comes nearest to the bare defect. A built-in field makes that edge vary with depth, which moves any energy that changes the charge. A binding energy is what it takes to remove the passivant, and a reaction energy is negative where passivation gives energy off. A solid element has its r²SCAN structure, with rVV10 for As, a dense k-mesh, and no spin unless it's Cr, Mn, Fe, Co or Ni. An energy at an edge or at mid-gap has the Fermi level there in In₀.₅Ga₀.₅As, and each defect in its lowest held charge. Atoms keep their numbers in the clean stack, added ones follow those, and z runs across the layers. Each near atom is at its periodic image nearest the defect, so a bond may cross the cell's edge. An IAO charge is an atom's charge in our DFT code's intrinsic atomic orbitals.", "band_edges_eV": {"HSE06": {"In₀.₅Ga₀.₅As": {"valence": 0.0, "conduction": 0.52}, "amorphous Al₂O₃": {"valence": -3.58, "conduction": 1.86}}, "HISS": {"In₀.₅Ga₀.₅As": {"valence": 0.0, "conduction": 0.84}, "amorphous Al₂O₃": {"valence": -4.18, "conduction": 2.33}}, "TASK": {"In₀.₅Ga₀.₅As": {"valence": 0.0, "conduction": 0.83}, "amorphous Al₂O₃": {"valence": -3.32, "conduction": 2.8}}, "r²SCAN": {"In₀.₅Ga₀.₅As": {"valence": 0.0, "conduction": 0.19}, "amorphous Al₂O₃": {"valence": -2.95, "conduction": 1.43}}, "G₀W₀ from HSE06, in the bulk crystal, on HSE06's scale, with no like correction to the defect's levels": {"known_error": "G₀W₀'s edges aren't shown to be better than the hybrids'. It has no vertex terms or vibrations, its gap of Si is 1.41 eV, or 26% over the 1.12 measured at room temperature, and a start from r²SCAN made seven crystals' gaps 6 to 15% narrower.", "In₀.₅Ga₀.₅As": {"valence": -0.53, "conduction": 0.14}}}, "reaction_energy_at_mid-gap_eV": {"exchanging atoms with orthorhombic S₈ and grey As": {"HSE06": -0.74, "HISS": -0.69, "r²SCAN": -0.68}}, "effect on the gap of In₀.₅Ga₀.₅As": {"bare, it has the charge −1 across the gap, as a fixed charge or an ionised acceptor; with the passivant, it is neutral across the gap": ["HSE06", "r²SCAN"], "bare, it has a deep level in the gap, with a charge that has rebonded; with the passivant, it is neutral across the gap": ["HISS"], "bare, it has the charge −1 across the gap, as a fixed charge or an ionised acceptor; with the passivant, it has a deep level in the gap": ["TASK"]}, "lowest_held_charges_as_the_Fermi_level_rises_through_that_gap": {"bare": {"HSE06": ["−1"], "HISS": ["+1", "−1"], "TASK": ["−1"], "r²SCAN": ["−1"]}, "passivated": {"HSE06": ["0"], "HISS": ["0"], "TASK": ["0", "−2"], "r²SCAN": ["0"]}}, "charge_transition_levels_eV": {"bare": {"+1/0, which are never the lowest together in HSE06": {"HSE06": 0.0, "HISS": 0.05, "TASK": -0.36}, "+1/−1": {"HSE06": -0.08, "HISS": 0.01, "TASK": -0.38}, "0/−1, which are never the lowest together in HSE06": {"HSE06": -0.17, "HISS": -0.04, "TASK": -0.4}}, "passivated": {"0/−1, which are never the lowest together in HSE06": {"HSE06": 0.85, "HISS": 0.9, "TASK": 0.49, "r²SCAN": 0.52}, "0/−2": {"HSE06": 0.74, "HISS": 0.85, "TASK": 0.46, "r²SCAN": 0.46}, "−1/−2, which are never the lowest together in HSE06": {"HSE06": 0.62, "HISS": 0.8, "TASK": 0.43, "r²SCAN": 0.4}}}, "agreement_of_the_functionals": {"all_give_the_reaction_with_the_elements_one_sign": true}, "bare_at_mid-gap_in_HSE06": [{"charge": "−1", "net_spin_moment_mu_B": 0, "atoms": [{"atom": "As8", "bonds_angstrom": {"Ga14": 2.493, "As7": 2.5, "In11": 2.626}, "bond_angles_degrees": [95.3, 101.2, 108.5], "iao_charge": -0.14, "iao_charge_in_the_clean_stack": 0.1}], "largest_move_of_a_host_atom_angstrom": {"within 5 Å": 0.44, "beyond": 0.08}, "included_correction_for_periodic_images_eV": 0.05}], "passivated_in_HSE06": [{"charge": "0", "net_spin_moment_mu_B": 0, "atoms": [{"atom": "S248", "bonds_angstrom": {"As7": 2.326, "Ga14": 2.509, "In11": 2.602}, "bond_angles_degrees": [101.3, 110.4, 115.1], "iao_charge": -0.21}], "new_bonds_angstrom": {"As7–S248": 2.33, "In11–S248": 2.6, "Ga14–S248": 2.51}, "largest_move_of_a_host_atom_angstrom": {"within 5 Å": 0.17, "beyond": 0.06}, "included_correction_for_periodic_images_eV": 0.0, "near_atoms_angstrom": {"S248": [0.0, 0.0, 0.0], "As7": [-1.39, -1.85, -0.22], "Ga14": [-0.99, 1.93, 1.26], "In11": [2.0, -1.01, 1.32], "O167": [-0.6, -0.77, -3.42], "O241": [0.03, 1.89, -3.03], "Al111": [-0.57, -2.34, -2.65], "As23": [-2.32, 0.46, 2.73], "Al233": [-1.32, 0.79, -3.48], "As24": [0.57, -2.38, 3.01], "Ga16": [-0.56, -3.74, 1.37], "In15": [-3.78, -0.95, 1.06], "O156": [1.32, -2.47, -2.92], "O205": [-2.47, 1.94, -2.74], "As3": [2.91, -3.15, -0.02], "As1": [3.22, 2.81, -0.28], "Al147": [-1.02, 3.32, -2.54]}}, {"charge": "−1", "net_spin_moment_mu_B": 1, "atoms": [{"atom": "S248", "bonds_angstrom": {"Ga14": 2.277, "In11": 2.485}, "bond_angles_degrees": [109.2], "iao_charge": -0.39}, {"atom": "As7", "bonds_angstrom": {"Ga16": 2.462, "Al111": 2.582, "In15": 2.734}, "bond_angles_degrees": [108.2, 113.4, 138.3], "iao_charge": -0.17, "iao_charge_in_the_clean_stack": -0.18}], "new_bonds_angstrom": {"In11–S248": 2.48, "Ga14–S248": 2.28}, "largest_move_of_a_host_atom_angstrom": {"within 5 Å": 0.43, "beyond": 0.13}, "hirshfeld_spins": {"As7": 0.64, "S248": 0.12}, "hyperfine_couplings_MHz": [{"atom": "As7", "isotope": "As-75", "isotropic": 144.3, "principal_values": [-74.4, -68.8, 576.2]}, {"atom": "Ga16", "isotope": "Ga-69", "isotropic": -60.4, "principal_values": [-65.1, -58.3, -57.7]}, {"atom": "S248", "isotope": "S-33", "isotropic": 27.6, "principal_values": [14.5, 15.0, 53.4]}, {"atom": "As24", "isotope": "As-75", "isotropic": 13.5, "principal_values": [7.1, 7.3, 26.1]}], "localised_orbitals": [{"eV": 1.18, "spin": "down", "filling": 0.0, "share_on_the_near_atoms": 0.57, "largest_shares": {"As7": 0.39, "S248": 0.08}}], "included_correction_for_periodic_images_eV": 0.05}, {"charge": "−2", "net_spin_moment_mu_B": 0, "atoms": [{"atom": "S248", "bonds_angstrom": {"Ga14": 2.255, "In11": 2.466}, "bond_angles_degrees": [108.5], "iao_charge": -0.42}], "new_bonds_angstrom": {"In11–S248": 2.47, "Ga14–S248": 2.25}, "largest_move_of_a_host_atom_angstrom": {"within 5 Å": 1.05, "beyond": 0.21}, "included_correction_for_periodic_images_eV": 0.19}], "run_times": ["r²SCAN relaxation in our DFT code, 5 runs (246 to 247 atoms): 157 to 378 s each on 16 vCPUs (AMD EPYC).", "search of the defect's forms with the learned potential PET-MAD, 2 runs (246 atoms): 114 to 231 s each on 16 vCPUs (AMD EPYC).", "r²SCAN single point with a search for lower states in our DFT code, 2 runs (246 to 247 atoms): 108 to 114 s each on 32 vCPUs (AMD EPYC).", "r²SCAN rough single points on the proposed forms in our DFT code, 3 runs (246 atoms): 48 to 275 s each on 16 vCPUs (AMD EPYC, Intel Xeon).", "HSE06 relaxation in our DFT code (247 atoms): 280 s on 32 vCPUs (AMD EPYC).", "HSE06 single point with a search for lower states in our DFT code, 3 runs (246 to 247 atoms): 51 to 54 s each on one H200.", "HSE06 relaxation in our DFT code, 2 runs (246 atoms): 22 to 32 s each on one H200.", "HSE06 relaxation in our DFT code, 4 runs (246 atoms): 23 to 41 s each on one H100.", "HSE06 single point with a search for lower states in our DFT code, 4 runs (246 atoms): 54 to 59 s each on one H100.", "HISS single point with a search for lower states in our DFT code, 4 runs (246 to 247 atoms): 68 to 86 s each on one H200.", "TASK single point with a search for lower states in our DFT code, 4 runs (246 to 247 atoms): 102 to 262 s each on 32 vCPUs (AMD EPYC).", "r²SCAN relaxation in our DFT code, 9 runs (246 to 247 atoms): 14 to 27 s each on one H100.", "r²SCAN single point with a search for lower states in our DFT code, 3 runs (246 atoms): 15 to 19 s each on one H100.", "HISS single point with a search for lower states in our DFT code, 3 runs (246 atoms): 69 to 71 s each on one H100.", "TASK single point with a search for lower states in our DFT code, 3 runs (246 atoms): 16 to 22 s each on one H100."]}